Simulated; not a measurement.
{"formula": "RaLa3Ni2O8", "space_group": "Amm2", "property": "band gap", "method": {"name": "HSE06, without phonons or spin–orbit coupling, but for the values that name the coupling", "program": "dft", "known_error": "In our tests on 44 magnetic insulators of 3d metals, HSE06 missed the measured gap, mostly an edge of absorption, by 0.7 eV on average, and was usually too wide."}, "notes": ["The least direct gap is taken within one spin.", "HSE06 can hold up moments and open a false gap in a compound that is really a metal, as many with one d electron or a mixed valence are.", "That is with the moments along c, and is only an estimate, since a magnet's band edges may be other states in the two methods.", "Coordinates of k are in the reciprocal axes of the conventional cell.", "The remaining notes are on the crystal's structure and ground state.", "Nearly all the compounds of Ra from which the hull is built are copies of like elements' compounds, so a missing competing phase is likelier than usual.", "r²SCAN+U can choose the wrong magnetic order, or give one to a crystal that really has none."], "caution": "The crystal's structure or ground state is in some doubt; see the notes after the results.", "structure": {"cell": {"a": 5.515, "b": 5.469, "c": 12.919}, "sites": [["Ra", "2a", 0, 0, 0], ["La", "2a", 0, 0, 0.2812], ["La", "2b", 0.5, 0, 0.5089], ["La", "2b", 0.5, 0, 0.7848], ["Ni", "2a", 0, 0, 0.6442], ["Ni", "2b", 0.5, 0, 0.1431], ["O", "2a", 0, 0, 0.4686], ["O", "2a", 0, 0, 0.7995], ["O", "2b", 0.5, 0, 0.3283], ["O", "2b", 0.5, 0, 0.9709], ["O", "8f", 0.2642, 0.2517, 0.1531]], "relaxed_in": "r²SCAN+U (U = 2.4 eV on Ni)", "starting_structure": "a guess, made by putting other elements into another crystal's structure, with its cell estimated from like compounds, by learned potentials and a fit to DFT's volumes"}, "values": {"band_gap_eV": 1.36, "gap_type": "indirect, but nearly direct", "valence_top_at": "zone-boundary point k = (0.5, 0, 1)", "conduction_bottom_at": "zone-boundary point k = (0, 0.5, 0.5)", "least_direct_gap_eV": 1.37, "least_direct_gap_at": "zone-boundary point k = (0, 0.5, 0.5)", "band_gap_with_spin_orbit_eV": 1.32, "sizes_of_the_largest_moments_within_atomic_spheres_μB": {"Ni": 1.59}}, "ground_state": {"method": "r²SCAN+U", "program": "dft", "energy_above_hull_meV_per_atom": 36, "band_gap_eV": 0.47, "band_gap_with_spin_orbit_eV": 0.44, "magnetic_order": "ferromagnetic", "kind_of_order_is_decided_in_this_method": false}, "notes_on_the_results": {"notes": ["Both edges belong to the majority spin.", "The gap with spin–orbit coupling is HSE06's, less the 0.04 eV that the coupling takes from the gap in r²SCAN+U on this structure.", "The remaining notes are on the crystal's structure and ground state.", "The magnetic order is undecided, since the lowest states are too close to rank with confidence."]}, "run_times": {"this_property": ["HSE06 single point with band energies (14 atoms, 36 k-points, bands at 7 k-points, spin-polarised): 38 s on 32 vCPUs (Intel Xeon)."]}}